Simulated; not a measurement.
{"formula": "Na3Ce2ThTe6", "space_group": "C2/m", "property": "magnetic ground state among collinear orders", "method": {"name": "r²SCAN+rVV10", "program": "dft", "known_error": "On compounds of Ce, Yb and the actinides in our tests, it told rightly whether a magnet has a net moment or is an antiferromagnet in 29 of 41, and gave moments to 30 of 43 that have no magnetic order. Its competing phases and elements may have used any of our builds. Put on one zero, their energies agreed within 0.13 meV per atom in nine of ten, but about one magnetic run in fifty ended in another state."}, "notes": ["The moments are spins alone, and a site's is that within a sphere whose radius is about 0.4 of its atom's shortest bond.", "The values with spin–orbit coupling rest on a further run, with no atom moved and the spins started along c. All the others leave it out. A small change in Ce's spin doesn't show that the coupling matters little.", "The polarisation is averaged over about 0.1 eV.", "r²SCAN leaves the 4f electron of trivalent Ce at the Fermi level, which can make an insulator a metal. A partly filled 4f shell has several states in r²SCAN, and a calculation can end in one that is up to 0.1 eV per atom above the lowest.", "r²SCAN+rVV10 can give a metal moments that are too large, or that the real one lacks, and can choose the wrong order.", "The moment on Ce is the spin alone, without the orbital moment, which opposes the spin and is usually larger."], "caution": "Some of these results are doubtful; see the notes after them.", "structure": {"cell": {"a": 7.846, "b": 13.581, "c": 7.896, "beta": 109.36}, "sites": [["Na", "2a", 0, 0, 0], ["Na", "4g", 0, 0.3315, 0], ["Ce", "4h", 0, 0.1665, 0.5], ["Th", "2d", 0, 0.5, 0.5], ["Te", "4i", 0.2553, 0, 0.7463], ["Te", "8j", 0.2457, 0.3364, 0.7466]], "relaxed_in": "r²SCAN+rVV10", "starting_structure": "a calculated one from the Alexandria database"}, "values": {"magnetic_order": "ferromagnetic", "kind_of_order_is_decided_in_this_method": false, "net_moment_μB_per_formula_unit": 2.7, "magnetisation_T": 0.079, "site_moments_μB": {"Ce": 1.17, "Th": 0.07}, "spin_polarisation_at_fermi_level_percent": 73, "with_spin_orbit": {"sizes_of_spin_moments_μB": {"Ce": 1.15}, "net_spin_moment_μB_per_formula_unit": 2.63}, "without_it_on_the_same_k_points": {"sizes_of_spin_moments_μB": {"Ce": 1.18}, "net_spin_moment_μB_per_formula_unit": 2.68}, "list_of_orders": [{"order": "spins opposed in 2/3 of the Ce–Ce pairs at 4.53 Å and none at 7.90 Å", "energy_meV_per_magnetic_atom": -50}, {"order": "spins opposed in 2/3 of the Ce–Ce pairs at 4.53 Å and all at 7.90 Å", "energy_meV_per_magnetic_atom": -49}, {"order": "spins opposed in 1/3 of the Ce–Ce pairs at 4.53 Å and none at 7.90 Å", "energy_meV_per_magnetic_atom": -49}, {"order": "spins opposed in 1/3 of the Ce–Ce pairs at 4.53 Å and all at 7.90 Å", "energy_meV_per_magnetic_atom": -48}, {"order": "spins opposed in all of the Ce–Ce pairs at 4.53 Å and none at 7.90 Å", "energy_meV_per_magnetic_atom": -45}, {"order": "parallel spins", "energy_meV_per_magnetic_atom": 0}]}, "ground_state": {"method": "r²SCAN+rVV10", "program": "dft", "energy_above_hull_meV_per_atom": 15}, "notes_on_the_results": {"notes": ["By their coarse meshes of k-points, the list's energies can be several meV off.", "The magnetic order is undecided, since the states that were compared may fill their orbitals differently. The values are for the one that ends lowest.", "This is the lowest state found from 13 collinear starts. The list's distances and energies, per Ce, are from rougher runs with fewer k-points, on the structure relaxed from parallel spins. With the full k-points, and relaxed only where that promised a gain, the best other state lies 4.8 meV per Ce higher. The list leaves out further states, from −24 up.", "The rougher runs and the final ones disagree by far more than their k-points explain, so they probably reached different fillings of the orbitals. So the differences from parallel spins in the list aren't couplings of the spins, and the order is in doubt.", "The ground state's Fermi level lies about 0.4 eV above a gap of about 0.3 eV, with 1 electron between them for every 12 atoms. It isn't a half-metal: the minority spin has a gap of 1.86 eV, but the Fermi level lies 0.21 eV above it."]}}